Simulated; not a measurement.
{"formula": "Ca3BiP", "space_group": "Pmmn", "property": "refractive index and optical absorption", "method": {"name": "r²SCAN+rVV10 by independent particles, moved to HSE06's gap, without excitons, local fields, phonons or spin–orbit coupling", "program": "dft", "known_error": "In our tests on 54 crystals with direct gaps over 1.2 eV, it missed the refractive index measured below the gap by 3% on average, while Abbe numbers were about a quarter too high, and absorption near the edge was often only half the measured."}, "notes": ["If p, d or f levels of Bi form a band edge, spin–orbit coupling mixes them, which can brighten a weak or forbidden transition, though not one that parity forbids, and can shrink the spread between polarisations.", "The onsets share the error of HSE06's gap. In our tests on 56 compounds of Tl, Pb or Bi, HSE06 without spin–orbit coupling missed the measured gap by 0.5 eV on average, and was usually too wide.", "The remaining notes are on the crystal's structure and ground state.", "The ground state's two gaps alone don't show whether spin–orbit coupling has inverted the bands.", "Without spin–orbit coupling, the gap in r²SCAN+rVV10 of a compound of Pb, Bi or Po can be far wider than the real one, as it is in PbTe and Bi₂Te₃.", "With spin–orbit coupling a gap in r²SCAN+rVV10 is usually too narrow, unless the bands are inverted, so it needn't be nearer the real one than the gap without."], "caution": "Some of these results are doubtful; see the notes after them.", "values": {"refractive_index_at_long_wavelengths": 3.01, "electronic_permittivity": 9.09, "refractive_index_at_589_nm": 3.95, "refractive_index_at_589_nm_by_polarisation": {"along a": 3.73, "along b": 3.75, "along c": 4.39}, "birefringence_at_long_wavelengths": 0.156, "birefringence_at_589_nm": 0.661, "abbe_number": null, "onset_of_direct_absorption_at_1_per_μm_eV": 1.5, "onset_above_band_gap_eV": 0.29, "onset_of_direct_absorption_at_10_per_μm_eV": 2.0, "direct_absorption_at_589_nm_per_μm": 17, "efficiency_of_an_ideal_solar_cell_0.5_μm_thick_by_direct_absorption_percent": 23.6}, "structure": {"origin_choice": 2, "cell": {"a": 4.54, "b": 7.121, "c": 9.041}, "sites": [["Ca", "2a", 0.25, 0.25, 0.0764], ["Ca", "4e", 0.25, 0.0077, 0.6569], ["Bi", "2b", 0.25, 0.75, 0.1525], ["P", "2a", 0.25, 0.25, 0.3957]], "relaxed_in": "r²SCAN+rVV10", "starting_structure": "a calculated one from the Alexandria database"}, "ground_state": {"method": "r²SCAN+rVV10", "program": "dft", "energy_above_hull_meV_per_atom": 16, "magnetic_order": "none"}, "notes_on_the_results": {"notes": ["Every transition is moved up by 0.23 eV, which makes the least direct gap 1.21 eV, as in HSE06. That is also its band gap.", "The transition across r²SCAN+rVV10's least direct gap, at Γ, is forbidden or nearly so: its Kane energy 2|p|²/m is under 0.01 eV. The first transition at that point whose mean Kane energy is 1 eV or more lies 0.61 eV higher.", "Some polarisation reaches 1 per μm at 1.46 eV, and at 1.89 eV all of them do, a spread of 0.43 eV. By axis, it is first reached at 1.46 eV along a, 1.79 eV along b and 1.89 eV along c.", "Up to 8 eV, the mean ε₂, smoothed by 0.1 eV, has peaks of 16 at 3.3 eV, 10 at 4.4 eV and 7.6 at 5.7 eV.", "Light of 589 nm lies above the direct gap, so the index there is the real part of a complex one, which we haven't tested and which can change fast with the wavelength. The mean index doesn't rise from 656 nm to 486, where it is 3.86 and 3.69, so it has no Abbe number.", "Sunlight (AM1.5G) offers 39.5 mA/cm² above the band gap of 1.21 eV, of which a film 500 nm thick on a mirror, with no reflection at its front, absorbs 28.2. With only the radiative loss of a perfect absorber with that gap, a film's efficiency would be 23.6%.", "Spin–orbit coupling, which is left out, narrows the least direct gap by 0.34 eV, and may move the onsets by as much. A solar cell's efficiency could be far from this one.", "The remaining notes are on the crystal's structure and ground state.", "The crystal lies 16 meV per atom above another structure of this formula, one from OQMD in space group Pnma."]}, "run_times": {"this_property": ["HSE06 single point with band energies (10 atoms, 72 k-points, bands at 5 k-points): 18 s on 16 vCPUs (AMD EPYC).", "r²SCAN+rVV10 single point with independent-particle optics (10 atoms, 108 k-points, 132 bands, k·p interpolation between the k-points): 82 s on 4 vCPUs (AMD EPYC).", "r²SCAN+rVV10 single point with independent-particle optics (10 atoms, 108 k-points, 1 k-point for the optics, 47 empty bands): 35 s on 4 vCPUs (AMD EPYC).", "Together these used 13 vCPU-minutes."]}}